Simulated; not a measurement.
{"formula": "BaCaGe", "space_group": "P4/nmm", "property": "band gap", "method": {"name": "HSE06, without phonons or spin–orbit coupling, but for the values that name the coupling", "program": "dft"}, "notes": ["The change that spin–orbit coupling makes to the gap is from HSE06 made self-consistent with it.", "In our tests on 16 gaps under 4 eV, HSE06 with the coupling was 0.2 eV narrower than measured on average, and it can be 1 eV narrower in an ionic crystal."], "structure": {"origin_choice": 2, "cell": {"a": 5.08, "c": 7.917}, "sites": [["Ba", "2c", 0.25, 0.25, 0.3637], ["Ca", "2a", 0.75, 0.25, 0], ["Ge", "2c", 0.25, 0.25, 0.7824]], "relaxed_in": "r²SCAN", "starting_structure": "a calculated one from the Alexandria database"}, "values": {"band_gap_eV": 0.46, "gap_type": "direct", "valence_top_at": "Γ", "conduction_bottom_at": "Γ", "least_direct_gap_eV": 0.46, "band_gap_with_spin_orbit_eV": 0.39, "least_direct_gap_with_spin_orbit_eV": 0.39}, "ground_state": {"method": "r²SCAN", "program": "dft", "energy_above_hull_meV_per_atom": 0, "band_gap_eV": 0.24, "magnetic_order": "none"}, "notes_on_the_results": {"on_the_method": {"known_error": "In our tests on 27 semiconductors to which it gave under 1 eV, HSE06 missed the measured gap by 0.2 eV on average."}}, "run_times": {"this_property": ["HSE06 single point with band energies, 2 runs (6 atoms, 72 k-points): 20 s (bands at 1 k-point) and 23 s (bands at 3 k-points) on 16 vCPUs (AMD EPYC).", "r²SCAN+SOC single point with band energies (6 atoms, 64 k-points, with a search for the band edges over many further k-points): 11 s on 16 vCPUs (AMD EPYC).", "HSE06+SOC single point (6 atoms, 72 k-points): 70 s on 16 vCPUs (AMD EPYC).", "HSE06+SOC single point with band energies, 2 runs (6 atoms, 72 k-points, bands at 3 k-points): 2.0 to 2.3 min each on 16 vCPUs (AMD EPYC).", "Together these used 1.7 vCPU-hours."]}}